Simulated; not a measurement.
{"formula": "ScGaGe", "space_group": "Cmmm", "property": "Bader charges", "method": {"name": "r²SCAN, with Bader's analysis of the density", "program": "our DFT code", "known_error": "In our tests on over 100 crystals, our DFT code's and VASP's mean charges of an element differed by 0.01 e in the median, and by about 0.3 e at most, in perchlorates, where our DFT code's match a calculation with all the electrons."}, "notes": ["A Bader charge is not an oxidation state: in a salt it's usually smaller, and in an alloy it also counts how the atoms share the space.", "Our own script averages the atoms' charges, and gives any maximum of the density on a bond between two like atoms of a non-metal or metalloid to those atoms.", "Electrons between the atoms, as in an electride, count as an atom's unless the density has a maximum there."], "values": {"mean_charges_e": {"Sc": 1.44, "Ga": -0.42, "Ge": -1.02}, "mean_basin_volumes_Å3": {"Sc": 11.4, "Ga": 18.9, "Ge": 23.2}}, "structure": {"cell": {"a": 3.932, "b": 13.572, "c": 4.011}, "sites": [["Sc", "4i", 0, 0.3498, 0], ["Ga", "2a", 0, 0, 0], ["Ga", "2c", 0.5, 0, 0.5], ["Ge", "4j", 0, 0.1762, 0.5]], "relaxed_in": "r²SCAN", "starting_structure": "a calculated one, made by putting other elements into a structure from the Materials Project or the Crystallography Open Database and relaxing it with the learned potential PET-OMat"}, "ground_state": {"method": "r²SCAN", "program": "our DFT code", "energy_above_hull_meV_per_atom": 64, "magnetic_order": "none"}, "run_times": {"this_property": ["Our DFT code, r²SCAN single point with Bader charges (6 atoms, 900 k-points): 18 s on 4 vCPUs (AMD EPYC)."]}}